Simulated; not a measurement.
{"formula": "Ta5Zn", "space_group": "P4/mmm", "property": "Bader charges", "method": {"name": "r²SCAN, with Bader's analysis of the density", "program": "our DFT code", "known_error": "In our tests on over 100 crystals, our DFT code's and VASP's mean charges of an element differed by 0.01 e in the median, and by about 0.3 e at most, in perchlorates, where our DFT code's match a calculation with all the electrons."}, "notes": ["Sites are numbered by element in the order of the structure's list, and are given only where an element's atoms differ by 0.05 e or more.", "A Bader charge is not an oxidation state: in a salt it's usually smaller, and in an alloy it also counts how the atoms share the space.", "Our own script averages the atoms' charges, and gives any maximum of the density on a bond between two like atoms of a non-metal or metalloid to those atoms.", "Electrons between the atoms, as in an electride, count as an atom's unless the density has a maximum there.", "The values leave out spin–orbit coupling."], "values": {"mean_charges_e": {"Ta": 0.14, "Zn": -0.69}, "charges_of_unlike_sites_e": {"Ta1": 0.09, "Ta2": 0.27, "Ta3": 0.03}, "mean_basin_volumes_Å3": {"Ta": 17.7, "Zn": 15.4}}, "structure": {"cell": {"a": 3.336, "c": 9.323}, "sites": [["Ta", "1a", 0, 0, 0], ["Ta", "2g", 0, 0, 0.3427], ["Ta", "2h", 0.5, 0.5, 0.1745], ["Zn", "1d", 0.5, 0.5, 0.5]], "relaxed_in": "r²SCAN", "starting_structure": "a calculated one from the Alexandria database"}, "ground_state": {"method": "r²SCAN", "program": "our DFT code", "energy_above_hull_meV_per_atom": 54, "magnetic_order": "none"}, "run_times": {"this_property": ["Our DFT code, r²SCAN single point with Bader charges (6 atoms, 864 k-points): 32 s on 4 vCPUs (Intel Xeon)."]}}